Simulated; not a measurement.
{"guest": "B", "face": "Mo(111)", "about": "B in place of Mo, from the face inwards. That bears on whether it gathers at the face of a growing film of Mo, or is buried in it. The face was cut from the crystal with a = 3.15 Å.", "method": "Plane-wave PAW DFT in VASP 6.6.1, with its usual datasets at 450 eV. rev-vdW-DF2 made the structures, from the proposals of the learned potential PET-MAD. RPBE, BEEF-vdW and r²SCAN+rVV10 are single points on those, with all lengths scaled to each one's own lattice. The face is an ideal one, in a small cell with no other defect, and energies are electronic unless they say otherwise. The slab is Mo36, 9.7 Å thick with its lowest 9 atoms held, in a cell of 0.52 nm² by 23.5 Å. Its k-mesh is 3×3 for structures and 5×5 for energies, which are extrapolated from a Gaussian smearing of 0.2 eV, and have a dipole correction. The slab's runs have no spin, and each state was tested for a magnet from one start in rev-vdW-DF2. As the clean slab relaxed, an atom moved by 0.34 Å from the ideal cut. Against rev-vdW-DF2's, lengths are +0.9% in RPBE, +0.6% in BEEF-vdW, +0.0% in r²SCAN+rVV10. The guest is counted from BH3 less 3/2 H2, in the gas, and the atom that it replaces from solid Mo.", "search": "One Mo atom was replaced in each of 4 of its planes. At each site, PET-MAD relaxed 32 starts up to 1.5 Å off the site, and DFT the lowest one or two that stayed within 2.4 Å of it and left the other atoms on theirs. Any structure in which whole planes of the film had slid was set aside, even if lower, since these values are for the unfaulted film. The guest may be lower between the atoms, on top of the face, or where a neighbour has filled the site, none of which is sought here, and nor is any barrier.", "known_errors": ["Our check against measurements, mostly quoted ones, had only lone atoms in pure metals, with no halogen and only two on a lattice site. It added the interstitials' zero-point energies. For the deepest H's energy against the enthalpy of solution in the bulk, in 14 cases (H), rev-vdW-DF2 was off by a mean 0.11 eV (24% of their mean size), and by 21% in the changes between them, which met our mark. The first figure is 42% in RPBE, 52% in BEEF-vdW and 23% in r²SCAN+rVV10. For the face's state against the deepest, beside the enthalpy of segregation, in 15 cases (C, S, Si and H), rev-vdW-DF2 was off by a mean 0.29 eV (23% of their mean size), and by 56% in the changes between them, which missed our mark. The first figure is 25% in RPBE, 25% in BEEF-vdW and 30% in r²SCAN+rVV10. Those on a lattice site were off by 0.70 eV (50%) and 0.75 eV (79%), against measurements that we had marked beforehand as weak.", "In random samples, the differences between a case's states and tops moved by a mean 0.01 eV (1% of their mean size) and at most 0.10 eV, in 174 cases, with two more k-points each way in rev-vdW-DF2. Lone atoms' formation energies then moved by a mean 0.01 eV (1% of their mean size) and at most 0.14 eV, in 171 cases. The Bader charges' grid wasn't tested.", "Our DFT code, a second code with its own datasets, differed on the energies between states and tops by a mean 0.02 eV (1% of their mean size) and at most 0.14 eV, in 122 cases, and in r²SCAN+rVV10 by a mean 0.02 eV (1% of their mean size) and at most 0.15 eV, in 122 cases. It didn't repeat the formation energies.", "On lattice sites, a larger slab moved those differences in rev-vdW-DF2 by a mean 0.11 eV (13% of their mean size) and at most 0.53 eV, in 18 cases, and the formation energies by a mean 0.09 eV (5% of their mean size) and at most 0.59 eV, in 20 cases.", "Between the atoms, a larger slab moved those differences in rev-vdW-DF2 by a mean 0.08 eV (4% of their mean size) and at most 0.37 eV, in 9 cases, and the formation energies by a mean 0.05 eV (4% of their mean size) and at most 0.20 eV, in 9 cases.", "With three times the starts, on the same potential, 1 of 119 states and 1 of 15 tops were new or over 0.05 eV lower."], "sites": [{"site_under_the_outermost_atoms_Å": 0.0, "the_guest_lies": "in the site", "formation_energy_eV": {"rev-vdW-DF2": -1.25, "RPBE": -0.94, "BEEF-vdW": -1.02, "r²SCAN+rVV10": -1.27, "range": "0.33 eV, 29% of their mean size", "signs": "agree"}, "energy_over_that_at_5.2_Å_eV": {"rev-vdW-DF2": -2.35, "RPBE": -2.29, "BEEF-vdW": -2.37, "r²SCAN+rVV10": -2.68, "range": "0.39 eV, 16% of their mean size", "signs": "agree"}, "in_rev-vdW-DF2": {"move_off_the_site_Å": 0.5, "height_over_the_clean_face's_outermost_atoms_Å": -0.5, "nearest_neighbours_Å": {"Mo": [2.11, 2.52, 2.52, 2.52]}, "bader_charge_e": -0.79, "largest_move_of_a_film_atom_Å": 0.17, "it_and_its_neighbours_Å": "B 0.00 0.00 -0.50; Mo 0.00 0.00 -2.62; Mo -2.51 0.00 -0.69; Mo 1.26 -2.18 -0.69; Mo 1.26 2.18 -0.69"}}, {"site_under_the_outermost_atoms_Å": 0.7, "the_guest_lies": "in the site", "formation_energy_eV": {"rev-vdW-DF2": -0.58, "RPBE": -0.32, "BEEF-vdW": -0.4, "r²SCAN+rVV10": -0.57, "range": "0.26 eV, 56% of their mean size", "signs": "agree"}, "energy_over_that_at_5.2_Å_eV": {"rev-vdW-DF2": -1.68, "RPBE": -1.68, "BEEF-vdW": -1.76, "r²SCAN+rVV10": -1.98, "range": "0.30 eV, 17% of their mean size", "signs": "agree"}, "in_rev-vdW-DF2": {"move_off_the_site_Å": 0.33, "height_over_the_clean_face's_outermost_atoms_Å": -1.06, "nearest_neighbours_Å": {"Mo": [2.35, 2.54, 2.55, 2.56, 2.58, 2.58, 2.58]}, "bader_charge_e": -0.82, "largest_move_of_a_film_atom_Å": 0.22, "it_and_its_neighbours_Å": "B 0.00 0.00 -1.06; Mo 0.02 -0.02 -3.41; Mo -2.52 -0.02 -1.43; Mo 1.28 2.17 -1.43; Mo -1.18 2.06 -0.09; Mo 1.28 -2.21 -1.42; Mo -1.18 -2.08 -0.10; Mo 2.40 -0.02 -0.10"}}, {"site_under_the_outermost_atoms_Å": 2.5, "the_guest_lies": "in the site", "formation_energy_eV": {"rev-vdW-DF2": -0.06, "RPBE": 0.22, "BEEF-vdW": 0.18, "r²SCAN+rVV10": 0.14, "range": "0.28 eV, 187% of their mean size", "signs": "differ"}, "energy_over_that_at_5.2_Å_eV": {"rev-vdW-DF2": -1.16, "RPBE": -1.13, "BEEF-vdW": -1.17, "r²SCAN+rVV10": -1.28, "range": "0.15 eV, 13% of their mean size", "signs": "agree"}, "in_rev-vdW-DF2": {"move_off_the_site_Å": 0.7, "height_over_the_clean_face's_outermost_atoms_Å": -3.15, "nearest_neighbours_Å": {"Mo": [2.09, 2.11, 2.48, 2.49, 2.49]}, "bader_charge_e": -0.68, "largest_move_of_a_film_atom_Å": 1.06, "it_and_its_neighbours_Å": "B 0.00 0.00 -3.15; Mo 0.00 0.00 -1.06; Mo 0.00 0.00 -5.26; Mo 1.24 2.15 -3.29; Mo 1.24 -2.15 -3.29; Mo -2.49 0.00 -3.29"}}, {"site_under_the_outermost_atoms_Å": 5.2, "the_guest_lies": "in the site", "formation_energy_eV": {"rev-vdW-DF2": 1.1, "RPBE": 1.35, "BEEF-vdW": 1.35, "r²SCAN+rVV10": 1.42, "range": "0.32 eV, 25% of their mean size", "signs": "agree"}, "in_rev-vdW-DF2": {"move_off_the_site_Å": 0.7, "height_over_the_clean_face's_outermost_atoms_Å": -5.58, "nearest_neighbours_Å": {"Mo": [2.32, 2.33, 2.34, 2.34, 2.54]}, "bader_charge_e": -0.68, "largest_move_of_a_film_atom_Å": 0.14, "it_and_its_neighbours_Å": "B 0.00 0.00 -5.58; Mo 1.96 0.00 -4.34; Mo -0.59 0.00 -7.84; Mo 0.67 -2.17 -6.14; Mo 0.67 2.17 -6.14; Mo 2.03 0.00 -7.11"}}], "run_times": ["rev-vdW-DF2 single points on a crystal at several volumes in VASP (1 atoms): 353 s on 16 vCPUs (AMD EPYC).", "RPBE single points on a crystal at several volumes in VASP (1 atoms): 25 s on 16 vCPUs (AMD EPYC).", "BEEF-vdW single points on a crystal at several volumes in VASP (1 atoms): 420 s on 16 vCPUs (AMD EPYC).", "r²SCAN+rVV10 single points on a crystal at several volumes in VASP (1 atoms): 94 s on 16 vCPUs (AMD EPYC).", "a search with the learned potential PET-MAD, 5 runs (36 atoms): 39 to 50 s each on 16 vCPUs (AMD EPYC, Intel Xeon).", "rev-vdW-DF2 relaxation of a slab in VASP, with the learned potential PET-MAD choosing the steps, 6 runs (36 atoms): 381 to 806 s each on 16 vCPUs (AMD EPYC, Intel Xeon).", "rev-vdW-DF2 single point on a slab in VASP, with Bader's charges by critic2, 5 runs (36 atoms): 460 to 1,645 s each on 16 vCPUs (AMD EPYC, Intel Xeon).", "RPBE, BEEF-vdW and r²SCAN+rVV10 single points on a slab in VASP, 5 runs (36 atoms): 1,402 to 2,398 s each on 16 vCPUs (AMD EPYC, Intel Xeon).", "rev-vdW-DF2 test for spin in VASP, 5 runs (36 atoms): 1,182 to 1,704 s each on 16 vCPUs (AMD EPYC, Intel Xeon).", "rev-vdW-DF2 relaxation of a molecule, and its single points in four functionals, in VASP, 2 runs (2 to 4 atoms): 132 to 462 s each on 16 vCPUs (AMD EPYC)."]}